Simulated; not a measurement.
{"formula": "BaMnF6", "space_group": "R-3m", "property": "electric field gradients and quadrupole couplings", "method": {"name": "r²SCAN+U (U = 1.7 eV on Mn)", "program": "dft", "known_error": "In our tests on 74 crystals, none a known magnet or with a U, 83 quadrupole couplings lay typically 10% from the measured ones, but small ones can be far off, and in four salts with nearly degenerate d orbitals Fe's Mössbauer splittings were mostly 1.6 to 3 times too large."}, "notes": ["The gradients are for atoms at rest. Vzz is the tensor's principal value of largest size. A coupling is the size of eQVzz/h, for the isotope's tabulated quadrupole moment Q (Stone, IAEA, INDC(NDS)-0833, 2021).", "The gradients are those of the magnetic state, whose order, uneven filling of the orbitals or slight distortion can give a site a gradient or an asymmetry that the structure's symmetry forbids. Where it makes a site's atoms differ, the largest is given. An NQR line leaves out the hyperfine field of that order, which would split it.", "The remaining notes are on the crystal's structure and ground state.", "In our tests on five chlorides and bromides, the gap in r²SCAN with a U was up to 1.5 eV too narrow. We have tested no fluoride, whose gap may be several eV too narrow.", "r²SCAN+U can choose the wrong magnetic order, or give one to a crystal that really has none."], "caution": "The crystal's structure or ground state is in some doubt; see the notes after the results.", "values": {"sites": {"Ba": {"Vzz_1e21_V_per_m2": 1.38, "asymmetry": 0.0, "isotope": "137Ba", "quadrupole_coupling_size_MHz": 7.85, "highest_NQR_line_MHz": 3.92}, "Mn": {"Vzz_1e21_V_per_m2": -0.39, "asymmetry": 0.0, "Vzz_axis": "along c", "isotope": "55Mn", "quadrupole_coupling_size_MHz": 3.12, "highest_NQR_line_MHz": 0.935}, "F": {"Vzz_1e21_V_per_m2": 13.6, "asymmetry": 0.26}}}, "structure": {"cell": {"a": 7.348, "c": 7.07}, "sites": [["Ba", "3a", 0, 0, 0], ["Mn", "3b", 0, 0, 0.5], ["F", "18h", 0.114, 0.886, 0.6533]], "relaxed_in": "r²SCAN+U (U = 1.7 eV on Mn)", "starting_structure": "a calculated one, made by putting other elements into a structure from the Materials Project or the Crystallography Open Database and relaxing it with the learned potential PET-OMat"}, "ground_state": {"method": "r²SCAN+U", "program": "dft", "energy_above_hull_meV_per_atom": 0, "magnetic_order": "ferromagnetic", "kind_of_order_is_decided_in_this_method": false}, "notes_on_the_results": {"notes": ["By Löwdin's projections, Mn's d orbitals hold 4.76 electrons, and dxy + dx²−y² − (dxz + dyz)/2 − dz² is +0.01, with z along the axis of Vzz. These counts move charge from anions to cations, so they compare only between sites with like neighbours, and to about 0.03 electron. A positive imbalance makes Vzz more positive, but uneven p orbitals, which aren't counted, often outweigh it.", "The remaining notes are on the crystal's structure and ground state.", "Learned potentials relaxed some other structures of this formula and put them higher, and DFT didn't calculate them, so one may still be lower.", "The magnetic order is undecided, since the lowest states are too close to rank with confidence.", "The gap depends on the order: in r²SCAN+U and on the same k-points, another state, with opposed spins and no net moment, has a gap that is 0.19 eV wider."]}, "run_times": {"this_property": ["r²SCAN+U single point with electric field gradients (8 atoms, 350 k-points, spin-polarised): 22 s on 4 vCPUs (AMD EPYC).", "r²SCAN+U single point (8 atoms, 350 k-points, spin-polarised): 23 s on 4 vCPUs (AMD EPYC).", "Together these used 3.0 vCPU-minutes."]}}